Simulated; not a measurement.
{"formula": "TaPd4Pt", "space_group": "C2/m", "property": "electric field gradients and quadrupole couplings", "method": {"name": "r²SCAN", "program": "our DFT code", "known_error": "These runs use's own PAW data, which differ from the ground state's."}, "notes": ["The gradients are for atoms at rest. Vzz is the tensor's principal value of largest size. A coupling is the size of eQVzz/h, for the isotope's tabulated quadrupole moment Q (Stone, IAEA, INDC(NDS)-0833, 2021). A site's number counts its element's sites in the structure's order.", "Spin–orbit coupling is left out, which can move the gradients at and beside Ta and Pt. In our tests it moved some heavy elements' by next to nothing, and Bi's in Bi₂Se₃ by over half.", "We haven't compared a gradient at Pt with measurement, so the known error doesn't cover it."], "caution": "Some of these results are doubtful; see the notes after them.", "values": {"sites": {"Ta": {"Vzz_1e21_V_per_m2": -3.73, "asymmetry": 0.0, "isotope": "181Ta", "quadrupole_coupling_size_MHz": 286, "highest_NQR_line_MHz": 61.3}, "Pd1": {"Vzz_1e21_V_per_m2": -5.79, "asymmetry": 0.06, "isotope": "105Pd", "quadrupole_coupling_size_MHz": 92.4, "highest_NQR_line_MHz": 27.7}, "Pd2": {"Vzz_1e21_V_per_m2": 6.01, "asymmetry": 0.25, "isotope": "105Pd", "quadrupole_coupling_size_MHz": 95.9, "highest_NQR_line_MHz": 28.4}, "Pt": {"Vzz_1e21_V_per_m2": 18.2, "asymmetry": 0.46, "Vzz_axis": "towards a neighbouring Ta"}}}, "structure": {"cell": {"a": 4.848, "b": 8.34, "c": 4.794, "beta": 109.96}, "sites": [["Ta", "2a", 0, 0, 0], ["Pd", "4g", 0, 0.3342, 0], ["Pd", "4h", 0, 0.1643, 0.5], ["Pt", "2d", 0, 0.5, 0.5]], "relaxed_in": "r²SCAN", "starting_structure": "a calculated one from the Alexandria database"}, "ground_state": {"method": "r²SCAN", "program": "our DFT code", "energy_above_hull_meV_per_atom": 101, "magnetic_order": "none"}, "notes_on_the_results": {"notes": ["By Löwdin's projections in our DFT code, Pt's d orbitals hold 8.98 electrons, and dxy + dx²−y² − (dxz + dyz)/2 − dz² is +0.13, with z along the axis of Vzz. These counts move charge from anions to cations, so they compare only between sites with like neighbours, and to about 0.03 electron. A positive imbalance makes Vzz more positive, but uneven p orbitals, which aren't counted, often outweigh it.", "The gradient at Pd1, Pd2 and Pt is what is left of large parts that cancel. In our repeats of gradients over 0.3 × 10²¹ V/m² that passed our other checks, our DFT code's and VASP's sizes differed by over a quarter at 3 of 36 sites of Pd.", "At Ta, Pd1 and Pd2, a coarser mesh of k-points may change the gradient by up to a quarter, or by 0.04 × 10²¹ V/m² where it is small."]}, "run_times": {"this_property": ["Our DFT code, r²SCAN single point with electric field gradients (6 atoms, 4,500 k-points): 3.1 min on 16 vCPUs (Intel Xeon).", "Our DFT code, r²SCAN single point with electric field gradients on a coarser k-mesh as a check (6 atoms, 13×13×13 k-mesh): 3.2 min on 4 vCPUs (Intel Xeon).", "Our DFT code, r²SCAN single point (6 atoms, 972 k-points): 64 s on 4 vCPUs (Intel Xeon).", "Together these used 66 vCPU-minutes."]}}